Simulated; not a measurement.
{"series": "Permittivity and gap: rutile TiO₂ with 1 Al for Ti and 1 Ta for Ti in 8 formula units, in the lowest arrangement found, as a (hkl) film at −2% biaxial strain", "what_changes": "the film's plane", "about": "These values are gathered from the members' own records, and the series may have further members that aren't given here. A pair of members is compared in the methods that have both. The methods disagree on it if two put it in opposite orders, each by more than any stated margin, and it's otherwise too close to tell if one is within that margin. Signs are counted likewise. A percentage is null where the mean size is within the margin. Agreement between methods doesn't show that they're right.", "quantities": [{"quantity": "1000 over the static permittivity normal to the film", "methods_and_checks": ["DFT in VASP at 0 K, in small ordered cells, from structures that the learned potential PET-MAD proposed. Each functional has its own relaxations. A ferroelectric cell's permittivity is that of one frozen domain. So a dopant or strain that makes it more polar can lower it here, and yet raise it at room temperature, by bringing the Curie point nearer. No such permittivity has a check against measurements. Of the checks against measurements that bear on such cells, r²SCAN+rVV10 passed 1 and missed 4, as the members' records say. It missed the check of changes with doping and alloying. A doped cell is one arrangement in one shape of cell, either of which can decide the sign of a change. Undoped rutile TiO₂ is much too soft here. Its permittivity in r²SCAN+rVV10 is about 270 along a and 440 along c, against a measured 90 and 167 at room temperature, and 115 and 251 at 4 K (Samara and Peercy). So it probably turns polar too readily with strain or dopants. In PBEsol even the stress-free crystal distorts, by its vibration at (½, ½, ¼), which the real one doesn't."], "members": [{"member": "(001)", "note": "As the cell repeats, its added Al and Ta atoms form endless rows of sites under 4.7 Å apart. By formal charges, its ions' shifts give a polarisation in µC/cm² of 6.3 in r²SCAN+rVV10, 7.2 in PBEsol and 6.1 in the LDA. Its own record lists a doubt.", "r²SCAN+rVV10": 11.7, "PBEsol": 9.8, "LDA": 11.8}, {"member": "(110)", "note": "As the cell repeats, its added Al and Ta atoms form endless rows of sites under 4.7 Å apart. By formal charges, its ions' shifts give a polarisation in µC/cm² of 4.6 in r²SCAN+rVV10, 4.7 in PBEsol and 4.9 in the LDA. Its own record lists a doubt.", "r²SCAN+rVV10": 9.8, "PBEsol": 10.8, "LDA": 10.6}], "agreement": {"margin": 0.3, "all methods": {"on_each_member's_sign": {"agree": 2, "disagree": 0}, "on_each_pair's_order": {"agree": 0, "disagree": 1}}, "PBEsol against r²SCAN+rVV10": {"on_each_member's_sign": {"agree": 2, "disagree": 0}, "on_each_pair's_order": {"agree": 0, "disagree": 1}, "mean_difference": -0.45, "mean_absolute_difference_as_percent_of_the_mean_size": 13.5, "mean_absolute_difference_in_changes_between_members_as_percent_of_their_mean_size": 152.6}, "LDA against r²SCAN+rVV10": {"on_each_member's_sign": {"agree": 2, "disagree": 0}, "on_each_pair's_order": {"agree": 1, "disagree": 0}, "mean_difference": 0.45, "mean_absolute_difference_as_percent_of_the_mean_size": 4.2, "mean_absolute_difference_in_changes_between_members_as_percent_of_their_mean_size": 36.8}}}, {"quantity": "1000 over the mean static permittivity", "methods_and_checks": ["DFT in VASP at 0 K, in small ordered cells, from structures that the learned potential PET-MAD proposed. Each functional has its own relaxations. A ferroelectric cell's permittivity is that of one frozen domain. So a dopant or strain that makes it more polar can lower it here, and yet raise it at room temperature, by bringing the Curie point nearer. No such permittivity has a check against measurements. Of the checks against measurements that bear on such cells, r²SCAN+rVV10 passed 1 and missed 4, as the members' records say. It missed the check of changes with doping and alloying. A doped cell is one arrangement in one shape of cell, either of which can decide the sign of a change. Undoped rutile TiO₂ is much too soft here. Its permittivity in r²SCAN+rVV10 is about 270 along a and 440 along c, against a measured 90 and 167 at room temperature, and 115 and 251 at 4 K (Samara and Peercy). So it probably turns polar too readily with strain or dopants. In PBEsol even the stress-free crystal distorts, by its vibration at (½, ½, ¼), which the real one doesn't."], "members": [{"member": "(001)", "note": "As the cell repeats, its added Al and Ta atoms form endless rows of sites under 4.7 Å apart. By formal charges, its ions' shifts give a polarisation in µC/cm² of 6.3 in r²SCAN+rVV10, 7.2 in PBEsol and 6.1 in the LDA. Its own record lists a doubt.", "r²SCAN+rVV10": 9.2, "PBEsol": 8.5, "LDA": 9.1}, {"member": "(110)", "note": "As the cell repeats, its added Al and Ta atoms form endless rows of sites under 4.7 Å apart. By formal charges, its ions' shifts give a polarisation in µC/cm² of 4.6 in r²SCAN+rVV10, 4.7 in PBEsol and 4.9 in the LDA. Its own record lists a doubt.", "r²SCAN+rVV10": 15.6, "PBEsol": 15.8, "LDA": 16.1}], "agreement": {"margin": 0.4, "all methods": {"on_each_member's_sign": {"agree": 2, "disagree": 0}, "on_each_pair's_order": {"agree": 1, "disagree": 0}}, "PBEsol against r²SCAN+rVV10": {"on_each_member's_sign": {"agree": 2, "disagree": 0}, "on_each_pair's_order": {"agree": 1, "disagree": 0}, "mean_difference": -0.25, "mean_absolute_difference_as_percent_of_the_mean_size": 3.6, "mean_absolute_difference_in_changes_between_members_as_percent_of_their_mean_size": 14.1}, "LDA against r²SCAN+rVV10": {"on_each_member's_sign": {"agree": 2, "disagree": 0}, "on_each_pair's_order": {"agree": 1, "disagree": 0}, "mean_difference": 0.2, "mean_absolute_difference_as_percent_of_the_mean_size": 2.4, "mean_absolute_difference_in_changes_between_members_as_percent_of_their_mean_size": 9.4}}}, {"quantity": "the permittivity between fields of ±1 MV/cm normal to the film", "methods_and_checks": ["DFT in VASP at 0 K, in small ordered cells, from structures that the learned potential PET-MAD proposed. Each functional has its own relaxations. Of the checks against measurements that bear on such cells, r²SCAN+rVV10 passed none and missed 1, as the members' records say. A doped cell is one arrangement in one shape of cell, either of which can decide the sign of a change."], "members": [{"member": "(001)", "note": "As the cell repeats, its added Al and Ta atoms form endless rows of sites under 4.7 Å apart. Its own record lists a doubt.", "r²SCAN+rVV10": 85.6, "PBEsol": 101.0, "LDA": 84.6}, {"member": "(110)", "note": "As the cell repeats, its added Al and Ta atoms form endless rows of sites under 4.7 Å apart. Its own record lists a doubt.", "r²SCAN+rVV10": 103.0, "PBEsol": 95.6, "LDA": 101.0}], "agreement": {"margin": 2.9, "all methods": {"on_each_member's_sign": {"agree": 2, "disagree": 0}, "on_each_pair's_order": {"agree": 0, "disagree": 1}}, "PBEsol against r²SCAN+rVV10": {"on_each_member's_sign": {"agree": 2, "disagree": 0}, "on_each_pair's_order": {"agree": 0, "disagree": 1}, "mean_difference": 4.0, "mean_absolute_difference_as_percent_of_the_mean_size": 12.1, "mean_absolute_difference_in_changes_between_members_as_percent_of_their_mean_size": 131.0}, "LDA against r²SCAN+rVV10": {"on_each_member's_sign": {"agree": 2, "disagree": 0}, "on_each_pair's_order": {"agree": 1, "disagree": 0}, "mean_difference": -1.5, "mean_absolute_difference_as_percent_of_the_mean_size": 1.6, "mean_absolute_difference_in_changes_between_members_as_percent_of_their_mean_size": 5.7}}}, {"quantity": "the gap, in eV", "methods_and_checks": ["DFT in VASP at 0 K, in small ordered cells, from structures that the learned potential PET-MAD proposed. Each functional has its own relaxations, but for the hybrids and any G₀W₀, which are on the r²SCAN+rVV10 structures. Of the checks against measurements that bear on such cells, HSE06 passed 1 and missed none, as the members' records say. A doped cell is one arrangement in one shape of cell, either of which can decide the sign of a change."], "members": [{"member": "(001)", "note": "As the cell repeats, its added Al and Ta atoms form endless rows of sites under 4.7 Å apart. Its own record lists a doubt.", "r²SCAN+rVV10": 2.4, "PBEsol": 2.02, "LDA": 2.0, "HSE06": 3.6, "dielectric-dependent hybrid": 3.34}, {"member": "(110)", "note": "As the cell repeats, its added Al and Ta atoms form endless rows of sites under 4.7 Å apart. Its own record lists a doubt.", "r²SCAN+rVV10": 2.41, "PBEsol": 2.03, "LDA": 1.98, "HSE06": 3.62, "dielectric-dependent hybrid": 3.44}], "agreement": {"margin": 0.02, "all methods": {"on_each_member's_sign": {"agree": 2, "disagree": 0}, "on_each_pair's_order": {"agree": 0, "disagree": 0, "too_close_to_tell": 1}}, "PBEsol against r²SCAN+rVV10": {"on_each_member's_sign": {"agree": 2, "disagree": 0}, "on_each_pair's_order": {"agree": 0, "disagree": 0, "too_close_to_tell": 1}, "mean_difference": -0.38, "mean_absolute_difference_as_percent_of_the_mean_size": 15.8, "mean_absolute_difference_in_changes_between_members_as_percent_of_their_mean_size": null}, "LDA against r²SCAN+rVV10": {"on_each_member's_sign": {"agree": 2, "disagree": 0}, "on_each_pair's_order": {"agree": 0, "disagree": 0, "too_close_to_tell": 1}, "mean_difference": -0.415, "mean_absolute_difference_as_percent_of_the_mean_size": 17.3, "mean_absolute_difference_in_changes_between_members_as_percent_of_their_mean_size": null}, "HSE06 against r²SCAN+rVV10": {"on_each_member's_sign": {"agree": 2, "disagree": 0}, "on_each_pair's_order": {"agree": 0, "disagree": 0, "too_close_to_tell": 1}, "mean_difference": 1.21, "mean_absolute_difference_as_percent_of_the_mean_size": 50.1, "mean_absolute_difference_in_changes_between_members_as_percent_of_their_mean_size": null}, "dielectric-dependent hybrid against r²SCAN+rVV10": {"on_each_member's_sign": {"agree": 2, "disagree": 0}, "on_each_pair's_order": {"agree": 0, "disagree": 0, "too_close_to_tell": 1}, "mean_difference": 0.985, "mean_absolute_difference_as_percent_of_the_mean_size": 41.0, "mean_absolute_difference_in_changes_between_members_as_percent_of_their_mean_size": null}}}]}